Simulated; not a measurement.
{"formula": "Ag5Fe2F12", "space_group": "C2/m", "property": "altermagnetism and spin splitting", "method": {"name": "r²SCAN+U (U = 2.5 eV on Fe)", "program": "dft", "known_error": "Its classing of a given order agreed with a second analysis for all 137 antiferromagnets in our tests, so it is as sure as the calculated order and structure."}, "notes": ["These values belong to the calculated collinear order, which may well not be the real one, and another order would have others.", "The remaining notes are on the crystal's structure and ground state.", "r²SCAN+U can choose the wrong magnetic order, or give one to a crystal that really has none."], "caution": "The crystal's structure or ground state is in some doubt; see the notes after the results.", "structure": {"cell": {"a": 12.744, "b": 6.133, "c": 7.426, "beta": 108.82}, "sites": [["Ag", "2a", 0, 0, 0], ["Ag", "4i", 0.2891, 0, 0.0987], ["Ag", "4i", 0.3011, 0, 0.6925], ["Fe", "4h", 0, 0.2512, 0.5], ["F", "4i", 0.0042, 0, 0.669], ["F", "4i", 0.4966, 0, 0.3227], ["F", "8j", 0.1317, 0.2344, 0.0583], ["F", "8j", 0.1553, 0.2645, 0.5774]], "relaxed_in": "r²SCAN+U (U = 2.5 eV on Fe)", "starting_structure": "a calculated one from the Alexandria database"}, "values": {"is_altermagnet": false, "largest_spin_moment_within_a_sphere_μB": 4.0}, "ground_state": {"method": "r²SCAN+U", "program": "dft", "energy_above_hull_meV_per_atom": 52, "magnetic_order": "antiferromagnetic"}, "notes_on_the_results": {"notes": ["In the calculated order, spins are parallel out to 3.05 Å, and opposed in all of the Fe–Fe pairs at 3.08 Å and in half of the Ag1–Fe pairs at 4.02 Å. An element's sites are numbered as they come in the structure. The real crystal's pattern can be another.", "It isn't an altermagnet, since a translation takes one spin's atoms to the other's, which makes the two spins' bands the same at every k-point. None of the orders that were searched is one.", "The remaining notes are on the crystal's structure and ground state.", "The crystal has moments on Ag, which has no U, and in our tests on such compounds the gap in r²SCAN+U was typically a third of HSE06's."]}}